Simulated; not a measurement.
{"formula": "SrB4O7", "space_group": "Pmn2_1", "property": "relaxed structure and ground state", "method": {"name": "PBEsol", "program": "VASP 6.6.1", "in_general": "The crystal is relaxed with density functional theory in VASP, a plane-wave PAW code, using PBEsol, a GGA functional, with spin. DFT starts from a learned potential's guess (PET-MAD or PET-OMat) where that lies near the starting structure, and from the starting structure too where the guess goes far. A few collinear magnetic orders are tried wherever a moment survives, and the relaxation keeps the starting symmetry unless such an order lowers it. All this is at 0 K, for perfectly ordered crystals, without zero-point energy, spin–orbit coupling, a Hubbard U or long-range dispersion forces. VASP gives the energies, forces and stresses, and our own optimiser moves the atoms and the cell, with the stress corrected for the finite cutoff."}, "structure": {"cell": {"a": 10.714, "b": 4.423, "c": 4.234}, "sites": [["Sr", "2a", 0, 0.2118, 0], ["B", "4b", 0.1215, 0.6742, 0.4723], ["B", "4b", 0.249, 0.8221, 0.9962], ["O", "2a", 0, 0.774, 0.5798], ["O", "4b", 0.1349, 0.7265, 0.1347], ["O", "4b", 0.1406, 0.3559, 0.5441], ["O", "4b", 0.2228, 0.8669, 0.6385]], "relaxed_in": "PBEsol", "starting_structure": "a measured one from the Crystallography Open Database", "before_relaxation": {"space_group": "Pmn2_1", "cell": {"a": 10.724, "b": 4.447, "c": 4.239}, "sites": [["Sr", "2a", 0, 0.212, 0], ["B", "4b", 0.122, 0.674, 0.469], ["B", "4b", 0.249, 0.821, 0.995], ["O", "2a", 0, 0.774, 0.576], ["O", "4b", 0.135, 0.726, 0.132], ["O", "4b", 0.141, 0.357, 0.541], ["O", "4b", 0.223, 0.868, 0.636]]}}, "values": {"volume_Å3_per_atom": 8.36, "density_g_per_cm3": 4.02, "formation_energy_eV_per_atom": -2.717, "band_gap_eV": 7.21, "least_direct_gap_eV": 7.57, "magnetic_order": "none"}, "measured": ["Measured at an unlisted temperature: a = 10.724 Å, b = 4.447 Å and c = 4.239 Å (Gaodeng Xuexiao Huaxue Xuebao 22, 154, 2001; COD 1532016). The relaxed volume is 0.8% smaller. In the measured cell, the relaxed fractional coordinates put every atom within 0.01 Å of its measured place."], "notes_on_the_results": {"notes": ["Relaxed SrB₄O₇: space group Pmn2_1, 24 atoms in the primitive cell, 8.36 Å³ per atom, 4.02 g/cm³", "Neighbours: Sr has 15 O at 2.53 to 3.22 Å [1 more O at 3.49 Å]. B1 and B2 have 4 O at 1.42 to 1.55 Å. O1 has 2 B at 1.45 Å (128° apart) and 1 Sr at 2.63 Å. O2 and O3 have 2 B at 1.42 to 1.45 Å (123 to 128° apart) and 2 Sr at 2.53 to 2.83 Å. O4 has 3 B (1 at 1.53 and 2 at 1.55 Å) and 1 Sr at 3.05 Å. The shortest Sr–B distance is 3.14 Å.", "Formation energy: −2.717 eV per atom, from fcc Sr (space group Fm-3m), α-rhombohedral B (space group R-3m) and O₂ molecules.", "Magnetism: no moments survive from a start with parallel spins.", "Band gap (PBEsol): 7.21 eV, indirect, from a point near k = (0.06, 0.5, 0.42) to Γ. The least direct gap is 7.57 eV, at Γ. Here k is in the reciprocal axes of the conventional cell."]}, "run_times": {"this_calculation": ["VASP, PBEsol single point, 2 runs (24 atoms): 54 s (24 k-points, spin-polarised, light settings) and 59 s (100 k-points) on 32 vCPUs (Intel Xeon).", "The learned potential PET-OMat, finite-difference Hessian to precondition DFT's relaxation (24 atoms): 12 s on 4 vCPUs (AMD EPYC).", "VASP, PBEsol relaxation (24 atoms, 24 k-points, 3 steps): 99 s on 32 vCPUs (Intel Xeon).", "VASP, PBEsol single point with band energies (24 atoms, 60 k-points, bands at 126 k-points): 1.9 min on 32 vCPUs (AMD EPYC).", "Together these used 2.9 vCPU-hours."]}}